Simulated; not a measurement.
{"formula": "Cu2MgSiSe4", "space_group": "Pmn2_1", "property": "barrier to an ion's migration", "of": {"ion": "Cu", "charge": 1, "mechanism": "vacancy", "path": "the easiest that leads in all three directions"}, "method": {"name": "r²SCAN in a supercell, on paths from nudged elastic bands in the learned potential PET-MAD", "program": "The DFT code, with UPET 0.3.1 and ASE 3.30 for the paths"}, "notes": ["The barrier is the least energy, above the lowest form of one isolated vacancy, at which the hops that were found join into one network in three directions. The energy to make the vacancy, its binding to other defects, and zero-point motion are left out.", "The supercell has 64 atoms and repeats every 12.3 Å, with the crystal's lattice held. The vacancy is made by removing Cu⁺, against a uniform background charge, so no polaron goes with it.", "The potential's own figures and the size corrections come from structures that the learned potential PET-MAD relaxed and DFT didn't. The potential was trained on r²SCAN, and has no notion of charge.", "Each energy has its own size correction, for the strain between the defect and its periodic copies, which the potential finds in a cell of 256 atoms.", "The search follows a limited number of forms and hops, and can miss a lower path.", "Fixed settings of the search for hops, unless a run says otherwise: BFGS relaxes the defect's forms to 0.015 eV/Å or for 150 steps, whichever comes first. Each hop is first relaxed halfway along, in up to 5 of the roomiest ways past the atoms in between. Only hops that may bear on a barrier, and a few more, get a band, by one of those ways. Another way gets one only if its middle lies below that band's top, so a lower way can be missed. A band starts with 5 to 9 images between its ends, and has springs of 1 eV/Å² and the improved tangent. FIRE moves it to 0.3 eV/Å or for 25 steps, and then, with its top image climbing and looser limits for the others, to 0.04 eV/Å or for 80 steps. A band that passes a resting place is split there. A top image that hasn't settled is then moved on its own, by BFGS. A hop is given up if its ends relax to other places, if over 0.12 eV/Å is left on its top image, or if an atom jumps over 2.2 Å between images. In a larger cell BFGS relaxes each form and saddle to 0.01 eV/Å or for 110 steps, with a saddle kept from moving along its band. Any band still running 120 minutes into the search is stopped, and so is any relaxation at 180 minutes.", "Fixed settings of DFT's correction of a hop: it takes up to 10 quasi-Newton steps, which start from the potential's force constants and move no atom over 0.2 Å. They end once the next is predicted to change the energy by under 0.02 eV, or 0.06 after the last that is allowed, and that change is added. A saddle whose first forces reach 0.15 eV/Å (rms) is also tested by a step off it, if any step is left.", "The remaining notes are on the crystal's structure and ground state.", "r²SCAN puts Cu's and Ag's filled d levels too high, so such a compound's gap is typically 0.6 to 1.1 eV too narrow, and can close."], "structure": {"cell": {"a": 7.955, "b": 6.782, "c": 6.514}, "sites": [["Cu", "4b", 0.2474, 0.177, 0], ["Mg", "2a", 0, 0.3461, 0.4889], ["Si", "2a", 0, 0.6764, 0.9913], ["Se", "2a", 0, 0.3533, 0.8868], ["Se", "2a", 0, 0.6967, 0.344], ["Se", "4b", 0.2315, 0.8409, 0.8678]], "relaxed_in": "r²SCAN", "starting_structure": "a measured one from the Crystallography Open Database"}, "values": {"barrier_in_all_three_directions_eV": 1.03, "hops_calculated_in_DFT": [{"between": "two Cu sites", "length_Å": 4.05, "saddle_above_the_lowest_form_eV": 0.83}, {"between": "two Cu sites", "length_Å": 3.94, "direction": "along a", "saddle_above_the_lowest_form_eV": 0.93}, {"between": "two Cu sites", "length_Å": 5.46, "saddle_above_the_lowest_form_eV": 1.03}], "neighbours_of_the_moving_ion": {"at_the_limiting_saddle": "3 Se at 2.41 to 2.50 Å and 2 Mg at 2.69 to 3.01 Å", "nearest_other_atom_there": "Si at 2.82 Å", "nearest_Se_there_had_they_not_moved": "2.39 to 2.58 Å", "nearest_Se_when_it_is_on_its_lattice_site": "4 at 2.40 to 2.44 Å"}, "size_correction_in_the_barrier_eV": -0.03, "by_the_learned_potential_alone": {"barrier_in_all_three_directions_eV": 0.99, "energies_along_the_limiting_hop_without_size_correction_eV": [0.0, 0.16, 0.5, 0.85, 0.94, 1.01, 0.99, 0.88, 0.52, 0.18, 0.0], "limiting_hop_bows_by_Å": 0.3}}, "ground_state": {"method": "r²SCAN", "program": "dft", "energy_above_hull_meV_per_atom": 14, "magnetic_order": "none"}, "notes_on_the_results": {"notes": ["For the lowest vacancy and the other saddles, DFT's energy is that of a structure which the potential relaxed and DFT didn't, since DFT's forces on it were already small.", "On the potential's vacancy and saddle, r²SCAN found forces of 0.04 eV/Å (rms). Relaxing the saddle in r²SCAN moved atoms by up to 0.11 Å. That took 1 step for the saddle.", "Of 6 candidate hops, the potential has a finished band for each. With no correction for the cell's size, it has the limiting hop's top at 1.01 eV. The lowest hops that this calculation left to the potential are one of 4.02 Å along a, with its top at 0.96 eV; one of 5.67 Å, at 1.30 eV; another of 5.67 Å, at 1.31 eV.", "The easiest path, which crosses the crystal along c, takes 0.83 eV, by a calculation that rests partly on structures which only the potential relaxed.", "In the supercell the potential has 0.82 eV for the saddle that limits its own easiest path, and on the same structures, with no atom moved, a second potential, PET-OMat, has 0.79 eV."]}, "run_times": {"this_property": ["The learned potential PET-MAD, relaxations and nudged elastic bands for a vacancy's hops, then single points of the smaller cell in PET-OMat (63 atoms, at least 6 paths, minima and saddles relaxed again with 255 atoms): 3.4 min on 16 vCPUs (AMD EPYC).", "The learned potential PET-MAD, finite-difference Hessian to precondition DFT's steps, 4 runs (63 atoms): 43 to 46 s each on 4 vCPUs, summing to 3.0 min.", "r²SCAN single point, 5 runs (63 atoms, 1 k-point, charged cell): 33 to 48 s each on 4 vCPUs (AMD EPYC), summing to 3.0 min.", "Together these used 78 vCPU-minutes."]}}